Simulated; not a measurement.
{"formula": "Ni3AlSi", "space_group": "C2/m", "property": "orbital make-up of the electronic states", "method": {"name": "r²SCAN, with Löwdin's projections of the states", "program": "our DFT code", "known_error": "In our tests on 61 crystals, our DFT code and VASP agreed within 0.05 eV on a centre and 1 point on a share nine times in ten, but another choice of orbitals often changes a share by 10 to 60% of itself, and typically moves a centre by 0.1 eV, or by 0.3 for an early metal's d and 0.7 for a metal's p."}, "notes": ["Our DFT code projects the states on free atoms' orbitals, made orthogonal by Löwdin's method, and our own script averages over energy, so counts and shares are approximate.", "A shell's centre is the mean energy of the middle 80% of its filled states, over all its element's atoms, and its marks are the means around their 10% and 90% points. Its count includes its share of the bonds, so a formally empty shell has one too.", "Energies are from the Fermi level, and states are counted down to −12 eV, or −17 for Al 3p and Si 3p. A shell may have gaps between its marks, so its centre is a mean and needn't be a level. Weight in a distant band can pull a mark far out, and the centre too.", "Densities of states are of both spins, and are converged to about 5%, except beside narrow peaks and in dips. Those at the Fermi level are averaged over about 0.1 eV, so beside a steep edge they take in its tail.", "The rest of the states lies in shells that aren't named, such as most elements' outer s, or in no orbital, as between the atoms. Most metals' empty p shells aren't projected on, so their neighbours' counts and shares take in part of that weight."], "structure": {"cell": {"a": 12.879, "b": 3.774, "c": 4.892, "beta": 111.56}, "sites": [["Ni", "2a", 0, 0, 0], ["Ni", "2c", 0, 0, 0.5], ["Ni", "4i", 0.2114, 0, 0.1371], ["Ni", "4i", 0.3819, 0, 0.6378], ["Al", "4i", 0.4121, 0, 0.1609], ["Si", "4i", 0.194, 0, 0.619]], "relaxed_in": "r²SCAN", "starting_structure": "a calculated one from the Alexandria database"}, "values": {"filled_shells": {"Ni 3d": {"electrons_per_atom": 8.9, "centre_eV": -2.45, "lower_mark_eV": -4.4, "upper_mark_eV": -0.9}, "Al 3p": {"electrons_per_atom": 2.4, "centre_eV": -4.7, "lower_mark_eV": -9.3, "upper_mark_eV": -1.5}, "Si 3p": {"electrons_per_atom": 3.0, "centre_eV": -5.33, "lower_mark_eV": -8.8, "upper_mark_eV": -1.7}}, "states_at_the_fermi_level_per_eV_per_atom": 0.43, "mean_states_per_eV_per_atom_in_ranges_from_the_fermi_level": {"−1.5 to 0 eV": 0.88, "−0.3 to 0 eV": 0.51, "0 to 0.3 eV": 0.43, "0 to 1.5 eV": 0.3}, "shares_at_the_fermi_level_percent": {"Ni 3d": 65, "Al 3p": 12, "Si 3p": 11, "the rest": 12}, "states_at_the_fermi_level_per_eV_per_atom_of_its_element": {"Ni 3d": 0.47, "Al 3p": 0.25, "Si 3p": 0.24}}, "ground_state": {"method": "r²SCAN", "program": "our DFT code", "energy_above_hull_meV_per_atom": 45, "magnetic_order": "none"}, "notes_on_the_results": {"notes": ["Within 1.5 eV of the Fermi level the density of states, per eV and atom and averaged over about 0.1 eV, is highest (1.48) at the lower end of that range. Within 1.5 eV of the Fermi level it is lowest (0.18) at the upper end of that range."]}, "run_times": {"this_property": ["Our DFT code, r²SCAN single point with density of states (10 atoms, 800 k-points, 4,860-point k-mesh for the density of states): 62 s on 16 vCPUs (AMD EPYC)."]}}